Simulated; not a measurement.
{"formula": "AgMg2AlSe4", "space_group": "I-42m", "property": "point defect", "of": {"defect": "Al on Mg's site"}, "method": {"name": "r²SCAN+rVV10 supercell at one k-point, searched from several starting structures in PBEsol, corrected for its size, and set against HSE06's band edges", "program": "VASP 6.6.1, with our DFT code for the band edges and the permittivity, and pydefect 0.10.1 for the correction", "known_error": "This sort of defect wasn't checked systematically, but donors' levels deeper than 0.1 eV were 0.4 eV from measured ones on average, and anion vacancies' 0.6 eV; formation energies were 0.5 eV off for Schottky and Frenkel pairs, nearly all in halides, and a like calculation of neutral oxygen vacancies was 0.8 eV off."}, "notes": ["Charges from +1 to −1 were calculated, in a supercell of 48 atoms whose images lie 11.0 Å apart. There, at one mean-value k-point, away from Γ, VASP relaxed ten defect structures with PBEsol, and then, with r²SCAN+rVV10, the best at each charge that the defect held. A relaxation stops, often at its first step in the second functional, once it is predicted to gain under 4 meV more in the first or 8 meV in the second, and that gain is counted. One that runs out of steps may have up to 50 meV left. The size correction (after Kumagai and Oba) uses a static permittivity of 7.2 to 7.4 by axis.", "The remaining notes are on the crystal's structure and ground state.", "r²SCAN+rVV10 puts Cu's and Ag's filled d levels too high, so such a compound's gap is typically 0.6 to 1.1 eV too narrow, and can close."], "caution": "Some of these results are doubtful; see the notes after them.", "structure": {"cell": {"a": 5.972, "c": 11.287}, "sites": [["Ag", "2a", 0, 0, 0], ["Mg", "4d", 0, 0.5, 0.25], ["Al", "2b", 0, 0, 0.5], ["Se", "8i", 0.2305, 0.2305, 0.3775]], "relaxed_in": "r²SCAN+rVV10", "starting_structure": "a calculated one from the Alexandria database"}, "values": {"host_band_gap_eV": 2.91, "stable_charges": [1, 0, -1], "transition_levels": [{"charges": "+1/0", "above_valence_band_eV": 2.86, "below_conduction_band_eV": 0.05, "kind": "shallow donor"}, {"charges": "0/-1", "above_valence_band_eV": 2.9, "below_conduction_band_eV": 0.01}], "formation_energy_with_fermi_level_at_valence_band_top_eV": {"+1": -1.09, "0": 1.77, "-1": 4.66}, "formation_energy_with_fermi_level_in_mid_gap_eV": 0.36, "growth_for_these_energies": {"favours_the_defect": "most", "chemical_potentials_from_elements_at_0_K_eV": {"Al": -1.68, "Mg": -2.36}, "in_equilibrium_with": ["the phases into which the crystal would decompose, in its place", "elemental Ag", "solid MgSe from the Materials Project", "solid AgAlSe₂ from the Materials Project", "solid MgAl₂Se₄ (structure by analogy)"]}, "opposite_growth": {"chemical_potentials_from_elements_at_0_K_eV": {"Al": -2.56, "Mg": -2.88}, "in_equilibrium_with": ["the phases into which the crystal would decompose, in its place", "solid MgSe from the Materials Project", "solid AgAlSe₂ from the Materials Project", "solid Ag₂Se from the Materials Project", "solid MgSe₂ from the Materials Project"], "adds_to_formation_energy_eV": 0.36}}, "ground_state": {"method": "r²SCAN+rVV10", "program": "our DFT code", "energy_above_hull_meV_per_atom": 10, "magnetic_order": "none"}, "notes_on_the_results": {"notes": ["Aligned by the mean electrostatic potential, HSE06's valence-band top lies 0.43 eV below r²SCAN+rVV10's, and its conduction-band bottom 0.12 eV above r²SCAN+rVV10's, whose gap is 2.35 eV with the supercell's settings. Unless it is said below, a deep level stays put while those edges move, so its depth changes by that edge's shift.", "The level (+1/0) is shallow: no deeper state of its electron was found by a search that began in PBEsol, and a hydrogen-like model with a calculated band mass of 0.2 free-electron masses binds it by roughly 0.05 eV.", "At a charge of +1, it has 4 Se at 2.42 Å, where Mg had 4 Se at 2.56 Å. At a charge of −1, it has 1 Ag at 2.46 Å and 3 Se at 2.47 Å, where Mg had 4 Se at 2.56 Å (of which 1 Se is now 3.32 Å away), and lies 1.1 Å off the site, and one Ag atom has moved 1.3 Å off its site.", "These energies put the crystal 10 meV per atom above its competing phases of other formulas, which is within the functional's error, so it is taken as level with them, which narrows the chemical potentials' range or fixes them.", "With the Fermi level less than 1.09 eV above the valence-band top its energy is below zero, so it would form until it had pushed the Fermi level back.", "The level (0/−1) lies so near the conduction-band bottom that the charge −1 may not be stable. Only the nearest neighbours are listed, so longer bonds may be left out. HSE06 often makes so wide a gap too narrow, by a few tenths of an eV or, in the widest, by over 2 eV, so levels may lie further from one edge or both than is given, and one just inside the true gap may be missed. The edges' error also passes into the formation energies of charged states, and of those with a shallow or localised carrier."]}, "run_times": {"this_property": ["Our DFT code, r²SCAN single point, 2 runs (8 atoms): 6 s (75 k-points) and 15 s (200 k-points) on 4 vCPUs (Intel Xeon).", "Our DFT code, r²SCAN single point with band energies, 3 runs (8 atoms): from 6 s (75 k-points, bands at 10 k-points) to 13 s (75 k-points, bands at 50 k-points) on 4 vCPUs (Intel Xeon), summing to 28 s.", "Our DFT code, HSE06 single point with band energies (8 atoms, 75 k-points, bands at 1 k-point): 47 s on 16 vCPUs (AMD EPYC).", "Our DFT code, r²SCAN DFPT Γ-point phonons, permittivity and Born charges with their ground state (8 atoms, 75 k-points, further k-points of its own for the field's response): 67 s on 4 vCPUs (Intel Xeon 6975P-C).", "pydefect, finite-size charge corrections, 12 runs: 2 to 4 s each on 4 vCPUs, summing to 33 s.", "Its runs, timed or not, include those on the perfect crystal, and any on an element, but not those behind its hull of competing phases."]}}